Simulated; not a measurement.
{"step": "Nb(CH3O)5* → Nb(CH3O)4* + CH3O*", "face": "NbSi₂(10-12)", "about": "Part of a network of reactions for the thermal atomic layer deposition of NbSi2 on itself. The slab was cut from the crystal at rev-vdW-DF2's lattice (a = 4.810, c = 6.607 Å), and is 7.6 Å thick, with its lowest 52% of atoms held and Si outermost. In rev-vdW-DF2 it had the lowest surface energy, by only 1 to 3%, of 24 endings of 6 low-index faces that aren't polar, each in its smallest cell, at chemical potentials midway between those of the film's equilibria with its two neighbouring solids. In rev-vdW-DF2's tests of this slab with Cl, CO and an adatom, a finer k-mesh than the energies' moved an energy of adsorption by up to 0.006 eV (0.5%), a wider cell (where the site was the same) by 0.01 eV (1.0%), and more held layers by 0.03 eV (2.5%), where the percentages are of those energies' mean size.", "method": "Plane-wave PAW DFT in our DFT code. rev-vdW-DF2 made the structures and vibrations, from starts that learned potentials proposed, and r²SCAN+rVV10, optB88-vdW and RPBE are single points on those structures. optB88-vdW is close kin to rev-vdW-DF2, so their agreement shows little, and RPBE has no dispersion, so it binds large fragments too weakly. A star marks what is adsorbed. Each fragment is alone in its cell on a clean face, where a film that grows is crowded and rough. Energies are electronic, with no zero-point energy unless they say so. The slab is Nb36Si80, with its lowest 60 atoms held, in a cell of 2.05 nm² by 25 Å, with a dipole correction. Its k-mesh is 2×2 shifted for structures and 2×2 shifted for energies, which are extrapolated from a Gaussian smearing of 0.2 eV. Each energy had a search for lower electronic states. rev-vdW-DF2's also tested for a magnet, and the other methods have spin only where it found one. Wavenumbers are with the slab held still, so by the reduced mass the stretch of a bond to one of its atoms is too low, by up to about half where that atom is much the lighter. Reactants and products are each at their lowest found, and apart, from runs that aren't among those timed here. For a metal complex that any cycle doses, a whole silane, H2, O2, O3 and N2O, that is only among the forms in which it lands from the gas. Free molecules and solids were relaxed in rev-vdW-DF2 too, in cells and meshes of their own, and each method has one cutoff for them and the slab. Atoms count as bonded within 1.22 times the sum of their covalent radii plus 0.1 Å, and hollows of different stacking aren't told apart.", "search": "The learned potential PET-MAD began 18 scans and 40 guesses with the bonds half made, and refined the lowest, which it also tried at 24 other places. Another learned potential climbed from 32 copies of the lowest tops. DFT tried 4 of the lowest paths, and a lower one may exist. Moves between sites and conformers are taken to be faster than the step. One calculator jumped between all these structures, which is the likely cause of any warning on its trajectory's energy.", "known_errors": ["Against 15 barriers of small molecules on Ru, Rh, Ir and NiAl, derived from measurements (three are those of functionals that match molecular beams, one of them RPBE), the mean absolute error was 0.41 eV (46% of the mean size) in rev-vdW-DF2, 0.50 (55%) in r²SCAN+rVV10, 0.35 (39%) in optB88-vdW and 0.16 (18%) in RPBE. On average rev-vdW-DF2 put the 7 from the gas 0.56 eV (77%) too low, the 5 splittings on the surface 0.29 eV (31%) too low and the 3 recombinations 0.28 eV (22%) too high. In rev-vdW-DF2, 29 differences between them of over 0.2 eV (0.87 on average) were 58% off, and 86% had the right sign. So rev-vdW-DF2 missed our pass mark (0.2 eV and 25%, with differences under 50% off and 85% right in sign). RPBE met it. Trends between faces are barely tested. No measured case had a halogen, a precursor or a large ligand, or was on Mo or a silicide.", "In all 26 whole reactions that were checked against tabulated enthalpies (of metal halides, carbonyls and RuO₄), all four methods put the way from the gaseous precursor to the film too far uphill, by a mean 1.6 to 1.9 eV a molecule (47% to 57% of the mean size). Their spread doesn't show this error, and how it's shared among the steps is unknown.", "A random 162 steps were searched again on PET-MAD alone, about three times as hard and from another seed. In rev-vdW-DF2 its top was over 0.1 eV lower (about 14% of a typical barrier) in 24, and that much higher in 11. Only 10 of the lower ones were converged saddles that lead to the products, and those were at most 0.5 eV lower.", "As a test of the program alone, VASP made r²SCAN+rVV10 single points on the same structures for 1099 steps of smaller fragments without spin. Its barriers differed from our DFT code's by a mean 0.004 eV (0.6% of their mean size), and by at most 0.03."], "outcome": "The top is a saddle that was converged on DFT's forces, with a negative curvature along its mode. DFT relaxations from its two sides gave the structures before and after it. Those could stop at 0.05 eV/Å, so either may be a shelf and no true minimum.", "top_above_the_reactants_eV": {"rev-vdW-DF2": 0.12, "r²SCAN+rVV10": 0.12, "optB88-vdW": 0.11, "RPBE": -0.05, "range": "0.17 eV, of values near zero (0.01 eV without RPBE)"}, "top_above_the_free_molecule_eV": {"rev-vdW-DF2": -2.39, "r²SCAN+rVV10": -2.75, "optB88-vdW": -2.38, "RPBE": -0.13, "range": "2.62 eV, 137% of their mean size (0.37 eV without RPBE)", "signs": "agree"}, "reaction_energy_eV": {"rev-vdW-DF2": -0.51, "r²SCAN+rVV10": -0.53, "optB88-vdW": -0.5, "RPBE": -0.76, "range": "0.26 eV, 45% of their mean size (0.03 eV without RPBE)", "signs": "agree"}, "rates": {"about": "By transition-state theory, at kT/h over the highest in free energy of the top and the two sides, with no tunnelling, diffusion or count of equivalent paths. Where two fragments meet, a constant is per site, and is to be multiplied by both coverages. The adsorbate's atoms vibrate harmonically on a rigid slab, with imaginary modes and those under 50 cm⁻¹ raised to that, which understates the entropy of what is loosely bound.", "°C": [200, 300, 400], "forward": {"rev-vdW-DF2_zero_point_change_to_the_top_eV": -0.02, "rev-vdW-DF2_prefactor_over_the_top_at_300_°C_per_s": "1.4e+13", "log10_rate_constant_per_s": {"rev-vdW-DF2": [12.1, 12.3, 12.4], "r²SCAN+rVV10": [12.1, 12.3, 12.4], "optB88-vdW": [12.1, 12.3, 12.5], "RPBE": [13.0, 13.1, 13.1], "range": [0.9, 0.8, 0.7], "range_without_RPBE": [0.0, 0.0, 0.1]}}, "backward": {"rev-vdW-DF2_zero_point_change_to_the_top_eV": -0.01, "rev-vdW-DF2_prefactor_over_the_top_at_300_°C_per_s": "4.5e+12", "log10_rate_constant_per_s": {"rev-vdW-DF2": [6.0, 7.2, 8.0], "r²SCAN+rVV10": [5.8, 7.0, 7.9], "optB88-vdW": [6.3, 7.4, 8.2], "RPBE": [4.3, 5.8, 6.9], "range": [2.0, 1.6, 1.3], "range_without_RPBE": [0.5, 0.4, 0.3]}}, "from_the_gas": {"about": "Of an ideal gas that is trapped at every collision, and then either leaves or takes this step, on 15 sites a nm².", "collisions_per_site_and_s_at_10_Pa": [5100.0, 4700.0, 4300.0], "log10_chance_per_collision": {"rev-vdW-DF2": [0.0, 0.0, 0.0], "r²SCAN+rVV10": [0.0, 0.0, 0.0], "optB88-vdW": [0.0, 0.0, 0.0], "RPBE": [-9.8, -9.6, -9.5], "range": [9.8, 9.6, 9.5], "range_without_RPBE": [0.0, 0.0, 0.0]}}}, "in_rev-vdW-DF2": {"apart": {"Nb(CH3O)5*": "Nb to 2 Nb and 5 Si; O to 1 Si (×2); O to 1 Nb; O to 1 Nb and 1 Si", "Nb(CH3O)4*": "Nb to 2 Nb and 5 Si; O to 1 Si (×2); O to 1 Nb", "CH3O*": "O to 1 Nb and 1 Si"}, "along_the_path": {"before": {"eV_against_the_top_on_the_structures_mesh": -0.01, "parting_Nb1–O6_Å": 2.49, "bonded": "Nb to 2 Nb and 5 Si; O to 1 Si (×2); O to 1 Nb; O to 1 Nb and 1 Si"}, "top": {"eV_against_the_top_on_the_structures_mesh": 0.0, "parting_Nb1–O6_Å": 2.84, "bonded": "Nb to 2 Nb and 5 Si; O to 1 Si (×2); O to 1 Nb; O to 1 Nb and 1 Si"}, "after": {"eV_against_the_top_on_the_structures_mesh": -0.05, "parting_Nb1–O6_Å": 3.56, "bonded": "Nb to 2 Nb and 5 Si; O to 1 Si (×2); O to 1 Nb; O to 1 Nb and 1 Si"}}, "at_the_top": {"bonds_to_the_slab_Å": {"Nb1–Si(s)": [2.75, 2.82, 2.83, 2.87, 3.26], "Nb1–Nb(s)": [3.02, 3.54], "O6–Si(s)": [1.7], "O11–Si(s)": [1.76], "O21–Nb(s)": [2.2], "O26–Si(s)": [1.8], "O26–Nb(s)": [2.44]}, "own_bonds_Å": {"C2–O6": 1.43, "Nb1–O11": 2.27, "C7–O11": 1.45, "Nb1–O16": 1.94, "C12–O16": 1.4, "Nb1–O21": 2.11, "C17–O21": 1.43, "Nb1–O26": 2.27, "C22–O26": 1.46}, "bader_charge_e": -1.73, "bader_charges_e": {"Nb1": 1.79, "C2": 0.47, "O6": -1.33, "C7": 0.44, "O11": -1.32, "C12": 0.54, "O16": -1.09, "C17": 0.48, "O21": -1.14, "C22": 0.42, "O26": -1.33}, "work_function_eV": {"clean": 4.98, "with_it": 3.91}, "d_band_centre_of_the_bonded_atoms_when_clean_eV": 0.64, "largest_move_of_a_slab_atom_Å": 0.49, "wavenumbers_cm-1": "29 54 73 79 93 100 101 114 117 129 131 139 151 153 166 178 188 202 206 231 234 244 265 275 289 323 332 363 410 411 460 482 524 926 963 994 999 1082 1117 1123 1124 1125 1130 1132 1134 1135 1140 1146 1401 1403 1405 1407 1418 1420 1423 1424 1426 1430 1433 1437 1440 1443 1451 2885 2895 2915 2916 2939 2949 2952 2967 2981 2998 3005 3029 3033 3046 3053", "structure_Å": "Nb1 0.00 0.00 1.19; C2 2.95 1.70 2.77; H3 2.45 1.31 3.66; H4 4.04 1.74 2.94; H5 2.59 2.72 2.55; O6 2.68 0.80 1.69; C7 0.94 -2.94 2.32; H8 1.16 -2.43 3.27; H9 1.85 -2.96 1.69; H10 0.61 -3.97 2.51; O11 -0.12 -2.22 1.66; C12 0.04 -0.20 4.41; H13 -0.66 0.53 4.86; H14 -0.42 -1.20 4.48; H15 0.97 -0.20 5.02; O16 0.35 0.14 3.09; C17 -2.67 -1.01 2.64; H18 -3.76 -0.95 2.50; H19 -2.37 -2.07 2.67; H20 -2.41 -0.52 3.59; O21 -2.05 -0.31 1.55; C22 -0.86 2.94 2.41; H23 -1.67 2.42 2.93; H24 0.05 2.96 3.03; H25 -1.17 3.95 2.12; O26 -0.53 2.20 1.19; Si(s) 0.01 0.31 -1.54; Nb(s) 0.79 2.85 -0.75; Nb(s) -2.35 -0.64 -0.60; Si(s) 1.81 -1.20 -0.62; Si(s) 2.75 1.35 0.07; Si(s) -0.60 -2.54 -0.01; Si(s) -1.65 1.84 -0.17"}}, "notes": ["Whatever has over nine atoms other than H is in a wider cell than the rest. Each energy is taken against its own cell's clean slab.", "In RPBE the top lies below the reactants or the products, so the barrier is only the rise to the higher of those."], "doubts": ["Some of these results are doubtful; see the notes after them."], "notes_on_the_results": {"doubts": ["On a rigid slab the saddle has no imaginary mode, so its lowest one is left out of the rates."]}, "run_times": ["a search for a fragment's poses with the learned potential PET-MAD (142 atoms): 3,906 s on 16 vCPUs (Intel Xeon).", "a search for a step's saddles with the learned potential PET-MAD (142 atoms): 1,619 s on 16 vCPUs (AMD EPYC).", "rev-vdW-DF2 search for a saddle and its ends in our DFT code, with the learned potential PET-MAD choosing the steps, 2 runs (142 atoms): 862 to 2,129 s each on 16 vCPUs (AMD EPYC).", "rev-vdW-DF2 relaxation of a slab in our DFT code (116 atoms): 73 s on 16 vCPUs (AMD EPYC).", "rev-vdW-DF2 single point on a slab in our DFT code, with a search for lower electronic states, 3 runs (116 to 142 atoms): 48 to 345 s each on 16 vCPUs (AMD EPYC, Intel Xeon).", "r²SCAN+rVV10 single point on a slab in our DFT code, with a search for lower electronic states, 2 runs (116 to 142 atoms): 156 to 164 s each on 16 vCPUs (AMD EPYC).", "optB88-vdW single point on a slab in our DFT code, with a search for lower electronic states, 2 runs (116 to 142 atoms): 54 to 73 s each on 16 vCPUs (AMD EPYC, Intel Xeon).", "RPBE single point on a slab in our DFT code, with a search for lower electronic states, 2 runs (116 to 142 atoms): 42 s each on 16 vCPUs (AMD EPYC).", "searches for saddles and their ends with a learned potential, and not DFT (142 atoms): 28 s on one shared H100.", "rev-vdW-DF2 force constants of an adsorbate by finite differences in our DFT code, 5 runs (142 atoms): 781 to 1,055 s each on 16 vCPUs (AMD EPYC)."]}